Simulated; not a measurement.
{"formula": "SrSO4", "space_group": "Pnma", "property": "the elastic constants, and the bulk, shear and Young's moduli", "method": {"name": "small strains, starting from the crystal as relaxed in vdW-DF3-opt2", "program": "VASP 6.6.1", "run_in": "vdW-DF3-opt2", "as_run": ["VASP strained the relaxed crystal, in vdW-DF3-opt2."], "in_general": "The cell is strained slightly along each independent direction, its atoms are relaxed, and the elastic constants are read from the stresses, in the ground state's own method and magnetic order. The moduli are Hill's means for a dense polycrystal at 0 K. They say how a perfect crystal gives at first, and nothing of when it yields or breaks. Our DFT code, VASP or ABINIT gives the forces and stresses, and our own scripts fit the constants to them. Outside our DFT code they also relax the atoms, and they correct VASP's stress for its cutoff."}, "notes": ["VASP strained the relaxed crystal, in vdW-DF3-opt2."], "caution": "Some of these results are doubtful; see the notes after them.", "structure": {"cell": {"a": 8.347, "b": 5.337, "c": 6.868}, "sites": [["Sr", "4c", 0.1833, 0.25, 0.1575], ["S", "4c", 0.0635, 0.25, 0.6845], ["O", "4c", 0.1978, 0.25, 0.5418], ["O", "4c", 0.4051, 0.25, 0.9106], ["O", "8d", 0.0786, 0.0225, 0.8123]], "relaxed_in": "vdW-DF3-opt2", "starting_structure": "a measured one from the Crystallography Open Database"}, "values": {"bulk_modulus_in_GPa": null, "shear_modulus_in_GPa": null, "Young's_modulus_in_GPa": null}, "notes_on_the_results": {"notes": ["Stiffness: a strain of about 1% moves atoms by up to 0.19 Å, too far for the stresses to be taken as linear in it, so there are no reliable elastic constants. The crystal is very soft along that motion, or unstable. Atoms of the site O2 move furthest, one of them roughly along [02−1], under the strain ε₁ = +1%, ε₄ = +1.5% (x along a and y in the plane of a and b).", "A linear fit to the stresses all the same gives, in GPa, C₁₁ = 114, C₁₂ = 52.1, C₁₃ = 49.4, C₂₂ = 99.8, C₂₃ = 35.7, C₃₃ = 129, C₄₄ = −3.3, C₅₅ = 43.5, C₆₆ = 25.0 (atoms relaxed under strains of about 1%, x along a and y in the plane of a and b). By those the crystal would be mechanically unstable. These numbers may be far off, and don't count as results."]}, "run_times": {"this_calculation": ["The learned potential PET-OMat, finite-difference Hessian to precondition DFT's relaxation, 6 runs (24 atoms): 11 s each on 4 vCPUs (AMD EPYC), summing to 66 s.", "VASP, vdW-DF3-opt2 relaxation in a fixed cell for the elastic constants, 6 runs (24 atoms, 72 k-points): from 4.3 min (3 steps) to 24 min (13 steps) on 32 vCPUs, summing to 68 min.", "Together these used 37 vCPU-hours."]}}